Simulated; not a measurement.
{"formula": "CsNbB2O6", "space_group": "Pmn2_1", "property": "point defect", "of": {"defect": "W on Nb's site"}, "method": {"name": "HSE06 supercell at one k-point, with the atoms held where r²SCAN left them after a search in PBEsol, and corrected for its size", "program": "VASP 6.6.1, with our DFT code for the band gap and the permittivities, and pydefect 0.10.1 for the correction"}, "notes": ["Charges from +1 to −1 were calculated, in a supercell of 80 atoms whose images lie 11.0 Å apart. There, at one mean-value k-point, away from Γ, VASP relaxed eleven defect structures with PBEsol, and then, with r²SCAN, the best at each charge that the defect held. A relaxation stops, often at its first step in the second functional, once it is predicted to gain under 4 meV more in the first or 8 meV in the second, and that gain is counted. One that runs out of steps may have up to 50 meV left. The size correction (after Kumagai and Oba) uses a static permittivity of 8.4 to 10.6 by axis.", "Where W has a partly filled d or f shell, its levels are less sure, since its structures and spins come from semilocal functionals, and a hybrid too can misplace such a shell.", "Each charge's spin was chosen at a k-point that splits degenerate levels, and in PBEsol unless another came close there, so a higher one may be the true one. Only the nearest neighbours are listed, so longer bonds may be left out.", "In such a compound of Nb, HSE06's gap may be too wide as well as too narrow, and the levels' depths err with it.", "Spin–orbit coupling is left out, though it is strong in the 5d shell of W, so any level or spin that involves that shell is less sure.", "The remaining notes are on the crystal's structure and ground state.", "In a wide-gap oxide of Ti, V, Nb, Ta, Mo or W, the gap in r²SCAN is typically 0 to 15% below the measured edge of absorption, by our tests."], "caution": "Some of these results are doubtful; see the notes after them.", "structure": {"cell": {"a": 7.579, "b": 3.996, "c": 9.766}, "sites": [["Cs", "2a", 0, 0.0305, 0], ["Nb", "2a", 0, 0.3859, 0.3897], ["B", "4b", 0.1632, 0.5111, 0.678], ["O", "2a", 0, 0.5346, 0.7439], ["O", "2a", 0, 0.937, 0.3889], ["O", "4b", 0.1765, 0.4408, 0.5429], ["O", "4b", 0.191, 0.4346, 0.2551]], "relaxed_in": "r²SCAN", "starting_structure": "a measured one from the Crystallography Open Database"}, "values": {"host_band_gap_eV": 4.82, "stable_charges": [1, 0, -1], "transition_levels": [{"charges": "+1/0", "above_valence_band_eV": 3.97, "below_conduction_band_eV": 0.84}, {"charges": "0/-1", "above_valence_band_eV": 4.29, "below_conduction_band_eV": 0.52}]}, "ground_state": {"method": "r²SCAN", "program": "our DFT code", "energy_above_hull_meV_per_atom": 0, "magnetic_order": "none"}, "notes_on_the_results": {"notes": ["VASP then ran HSE06 on three of the defect's structures and on the perfect cell, with the atoms held. Those are the states that were stable in r²SCAN or might become so, with any other spin that lay lowest in PBEsol but that neither of the two could hold, and the hybrid hasn't tested any other charge. The valence-band top is the perfect cell's highest level, moved by r²SCAN's step from its k-point to the true top, and the gap of 4.8 eV is HSE06's by our DFT code.", "As the Fermi level rises through the gap, the defect's charge goes from +1 to 0, then −1. (+1/0) lies 3.97 eV above the valence-band top and 0.84 eV below the conduction-band bottom. (0/−1) lies 4.29 eV above the valence-band top and 0.52 eV below the conduction-band bottom.", "Counting from the valence-band top, the study from r²SCAN's energies, in the same gap, has (+1/0) at 3.98 eV; (0/−1) at 4.28 eV.", "At a charge of +1, it has 6 O at 1.76 to 2.03 Å, where Nb had 6 O at 1.79 to 2.20 Å. At a charge of 0, with one unpaired electron and 60% of the atoms' spin on one W, it has 6 O at 1.84 to 2.02 Å, where Nb had 6 O at 1.79 to 2.20 Å. At a charge of −1, with two unpaired electrons and 68% of the atoms' spin on one W, it has 6 O at 1.95 to 2.02 Å, where Nb had 6 O at 1.79 to 2.20 Å.", "At a charge of −1, HSE06 leaves a force of 1.5 eV/Å, net of any in the perfect cell, on an atom, so that state might gain up to some tenths of an eV by relaxing."], "on_the_method": {"known_error": "Twenty donors' levels were 0.13 eV from measured ones on average, but the eight deeper than 0.1 eV were 0.3 off and the worst 1.2."}}, "run_times": {"this_property": ["Our DFT code, r²SCAN single point (20 atoms, 36 k-points): 16 s on 4 vCPUs (Intel Xeon).", "Our DFT code, HSE06 single point with band energies (20 atoms, 20 k-points, bands at 4 k-points): 45 s on 16 vCPUs (AMD EPYC).", "Our DFT code, r²SCAN single point with band energies (20 atoms, 72 k-points, bands at 4 k-points): 23 s on 4 vCPUs (AMD EPYC).", "Our DFT code, r²SCAN DFPT Γ-point phonons, permittivity and Born charges with their ground state (20 atoms, 36 k-points, further k-points of its own for the field's response): 57 s on 16 vCPUs (AMD EPYC).", "pydefect, finite-size charge corrections, 13 runs: 2 to 3 s each on 4 vCPUs, summing to 29 s.", "Its runs, timed or not, include those on the perfect crystal, and the semilocal search for the defect's structures."]}}